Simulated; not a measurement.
{"formula": "Ca2NbN3", "space_group": "C2/c", "property": "refractive index and optical absorption", "method": {"name": "r²SCAN by independent particles, moved to HSE06's gap, without excitons, local fields, phonons or spin–orbit coupling", "program": "dft", "known_error": "In our tests on 54 crystals with direct gaps over 1.2 eV, it missed the refractive index measured below the gap by 3% on average, while Abbe numbers were about a quarter too high, and absorption near the edge was often only half the measured."}, "notes": ["The onsets share the error of HSE06's gap. In our tests on 150 semiconductors to which it gave 1 to 4 eV, HSE06 missed the measured gap by 0.3 eV on average, and was up to about 1 eV too narrow in ionic ones.", "Coordinates of k are in the reciprocal axes of the conventional cell.", "The remaining notes are on the crystal's structure and ground state.", "The gap in r²SCAN is typically 20 to 30% too narrow, by our tests."], "caution": "The crystal's structure or ground state is in some doubt; see the notes after the results.", "values": {"refractive_index_at_long_wavelengths": 2.44, "electronic_permittivity": 5.98, "refractive_index_at_589_nm": 2.64, "refractive_index_at_589_nm_by_polarisation": {"nearly perpendicular to the bc plane": 2.5, "along b": 2.57, "at 7° from c": 2.84}, "birefringence_at_long_wavelengths": 0.209, "birefringence_at_589_nm": 0.336, "abbe_number": null, "onset_of_direct_absorption_at_1_per_μm_eV": 2.58, "onset_above_band_gap_eV": 0.53, "onset_of_direct_absorption_at_10_per_μm_eV": 2.98, "direct_absorption_at_589_nm_per_μm": 0, "efficiency_of_an_ideal_solar_cell_0.5_μm_thick_by_direct_absorption_percent": 8.2}, "structure": {"cell": {"a": 10.343, "b": 6.724, "c": 5.949, "beta": 116.94}, "sites": [["Ca", "8f", 0.1672, 0.0837, 0.0798], ["Nb", "4e", 0, 0.4195, 0.25], ["N", "4e", 0, 0.1332, 0.25], ["N", "8f", 0.1416, 0.4385, 0.0617]], "relaxed_in": "r²SCAN", "starting_structure": "a guess, made by putting other elements into another crystal's structure, and relaxing or resizing it with learned potentials"}, "ground_state": {"method": "r²SCAN", "program": "dft", "energy_above_hull_meV_per_atom": 17, "magnetic_order": "none"}, "notes_on_the_results": {"notes": ["Every transition is moved up by 0.70 eV, which makes the least direct gap 2.57 eV, as in HSE06. The band gap in HSE06 is 2.05 eV, and without phonons nothing is absorbed between the two.", "The transition across r²SCAN's least direct gap, at a point near k = (0.57, 0, −0.29), is allowed: its Kane energy 2|p|²/m is 1.41 eV, as a mean over polarisations.", "Some polarisation reaches 1 per μm at 2.57 eV, and at 2.94 eV all of them do, a spread of 0.37 eV. The first polarisation lies at 29° from c and the last along b, 90° apart.", "Up to 10 eV, the mean ε₂, smoothed, has peaks of 4.5 at 3.4 eV, 5.9 at 4.8 eV and 7.8 at 7.1 eV.", "The mean index rises by 0.2870 from 656 to 486 nm, for an Abbe number of 5.7, which doesn't count, since the crystal absorbs at or near those wavelengths.", "Sunlight (AM1.5G) offers 13.5 mA/cm² above the band gap of 2.05 eV, of which a film 500 nm thick on a mirror, with no reflection at its front, absorbs 5.2 by direct transitions. With only the radiative loss of a perfect absorber with that gap, a film's efficiency would be 8.2%. With so indirect a gap a real film also absorbs with a phonon's help, as silicon does, and could be far more efficient.", "The remaining notes are on the crystal's structure and ground state.", "The crystal lies 17 meV per atom above another structure of this formula, one from our own calculations in space group Cc."]}, "run_times": {"this_property": ["HSE06 single point with band energies (12 atoms, 80 k-points, bands at 1 k-point): 21 s on 16 vCPUs (AMD EPYC).", "r²SCAN single point with independent-particle optics, 2 runs (12 atoms, 105 k-points): 16 s (1 k-point for the optics, 49 empty bands) and 3.6 min (69 empty bands) on 4 vCPUs (AMD EPYC).", "Together these used 21 vCPU-minutes."]}}